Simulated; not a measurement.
{"formula": "La6FeSn2", "space_group": "P-62m", "property": "Bader charges", "method": {"name": "r²SCAN, with Bader's analysis of the density", "program": "our DFT code", "known_error": "In our tests on over 100 crystals, our DFT code's and VASP's mean charges of an element differed by 0.01 e in the median, and by about 0.3 e at most, in perchlorates, where our DFT code's match a calculation with all the electrons."}, "notes": ["Sites are numbered by element in the order of the structure's list, and are given only where an element's atoms differ by 0.05 e or more.", "A Bader charge is not an oxidation state: in a salt it's usually smaller, and in an alloy it also counts how the atoms share the space.", "Our own script averages the atoms' charges, and gives any maximum of the density on a bond between two like atoms of a non-metal or metalloid to those atoms.", "Electrons between the atoms, as in an electride, count as an atom's unless the density has a maximum there.", "The values leave out spin–orbit coupling.", "The remaining notes are on the crystal's structure and ground state.", "r²SCAN puts the magnetic metals Cr, Fe and Co too low in energy beside many of their compounds, so one that has been made can seem unstable, most of all where that element is among its competing phases.", "r²SCAN can give a metal moments that are too large, or that the real one lacks, and can choose the wrong order."], "caution": "The crystal's structure or ground state is in some doubt; see the notes after the results.", "values": {"mean_charges_e": {"La": 0.9, "Fe": -1.6, "Sn": -1.91}, "charges_of_unlike_sites_e": {"La1": 1.17, "La2": 0.64}, "mean_basin_volumes_Å3": {"La": 28.4, "Fe": 30.4, "Sn": 42.6}}, "structure": {"cell": {"a": 8.332, "c": 4.758}, "sites": [["La", "3f", 0.4219, 0, 0], ["La", "3g", 0.7815, 0, 0.5], ["Fe", "1a", 0, 0, 0], ["Sn", "2d", "1/3", "2/3", 0.5]], "relaxed_in": "r²SCAN", "starting_structure": "a calculated one from the Alexandria database"}, "ground_state": {"method": "r²SCAN", "program": "our DFT code", "energy_above_hull_meV_per_atom": 27, "magnetic_order": "antiferromagnetic"}, "notes_on_the_results": {"notes": ["The remaining notes are on the crystal's structure and ground state.", "In its magnetic order, a distortion shifts atoms by up to 0.01 Å, which is averaged out in the structure that is given."]}, "run_times": {"this_property": ["Our DFT code, r²SCAN single point with Bader charges (18 atoms, 180 k-points, spin-polarised): 48 s on 16 vCPUs (AMD EPYC)."]}}